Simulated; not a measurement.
{"formula": "Ca2N2I", "space_group": "C2/c", "property": "magnetic ground state among collinear orders", "method": {"name": "r²SCAN", "program": "dft", "known_error": "On insulators without a U in our tests, it told rightly whether a magnet has a net moment or is an antiferromagnet in 124 of 135, missed measured ordered moments by 0.4 μB on average, and gave an order to 9 of 22 that really have none. Its competing phases and elements may have used any of our builds. Put on one zero, their energies agreed within 0.13 meV per atom in nine of ten, but about one magnetic run in fifty ended in another state."}, "notes": ["The moments are spins alone, and a site's is that within a sphere whose radius is about 0.4 of its atom's shortest bond.", "The values leave out spin–orbit coupling."], "caution": "Some of these results are doubtful; see the notes after them.", "values": {"magnetic_order": "antiferromagnetic", "kind_of_order_is_decided_in_this_method": true, "net_moment_μB_per_formula_unit": 0.0, "site_moments_μB": {"N": [0.12, -0.12]}, "list_of_orders": [{"order": "the ground state's order", "energy_meV_per_magnetic_atom": -17.5}, {"order": "no moments", "energy_meV_per_magnetic_atom": 0}]}, "structure": {"cell": {"a": 14.959, "b": 4.131, "c": 6.667, "beta": 101.64}, "sites": [["Ca", "8f", 0.1625, 0.2167, 0.1669], ["N", "8f", 0.2247, 0.3676, 0.527], ["I", "4e", 0, 0.7461, 0.25]], "relaxed_in": "r²SCAN", "starting_structure": "a calculated one from the Alexandria database"}, "ground_state": {"method": "r²SCAN", "program": "dft", "energy_above_hull_meV_per_atom": 23}, "notes_on_the_results": {"notes": ["By their coarse meshes of k-points, the list's energies can be several meV off.", "Spins are parallel out to 1.33 Å, and opposed in all of the N–N pairs at 3.29 Å and in half at 3.51 Å.", "This is the lowest state found from seven collinear starts. The list's distances and energies, per N, are from rougher runs with fewer k-points, on the structure relaxed from parallel spins. With the two compared states relaxed and with the full k-points, this state lies 19.0 meV per N below the state without moments.", "In its magnetic order, a distortion shifts atoms by up to 0.01 Å, which is averaged out in the structure that is given.", "In r²SCAN, a gap as narrow as this crystal's is often half the real one, or less."]}}